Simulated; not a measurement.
{"formula": "Ag3UCl2F6", "space_group": "C2/m", "property": "refractive index and optical absorption", "method": {"name": "r²SCAN+U by independent particles, moved to HSE06's gap, without excitons, local fields, phonons or spin–orbit coupling", "program": "dft", "known_error": "We have no test on magnets, and in our tests on 54 other crystals with direct gaps over 1.2 eV, it missed the refractive index measured below the gap by 3% on average."}, "notes": ["In a magnet one shift for all transitions is crude, and those within an ion's own shell, which colour many such crystals, are missing. With uranium, spin–orbit coupling could lower the edge by anything from almost nothing to about 1.2 eV, and no value from this spectrum is corrected for that. If p, d or f levels of uranium form a band edge, spin–orbit coupling mixes them, which can brighten a weak or forbidden transition, though not one that parity forbids, and can shrink the spread between polarisations. r²SCAN+U misplaces the f levels of uranium, so the transitions from or to them are unreliable.", "Spin–orbit coupling, which is left out, splits a partly filled f shell, and may change the gap and this spectrum markedly.", "The onsets share the error of HSE06's gap. We have no test on such magnets, and in our tests on four magnetic dioxides of actinides HSE06 missed the measured gap by 0.3 eV on average.", "The remaining notes are on the crystal's structure and ground state.", "The ground state's moments on uranium are the spins alone, without the orbital moments that spin–orbit coupling brings. The real moments on uranium, and their order, may be quite different, or they may vanish.", "In our tests on UO₂, CeO₂ and CeF₃, the gap in r²SCAN+U was about 1 to 3 eV too narrow (against the measured gaps in Chen and Kaltsoyannis, J. Phys. Chem. C 126, 11426, 2022; Lukens et al., Chemical Science, 2023; and Itoh et al., Journal of Luminescence, 2009).", "With spin–orbit coupling a gap in r²SCAN+U is usually too narrow, so it needn't be nearer the real one than the gap without.", "r²SCAN+U can choose the wrong magnetic order, or give one to a crystal that really has none."], "caution": "The crystal's structure or ground state is in some doubt; see the notes after the results.", "values": {"refractive_index_at_long_wavelengths": 1.73, "electronic_permittivity": 3.0, "refractive_index_at_589_nm": 1.77, "refractive_index_at_589_nm_by_polarisation": {"at 34° from c": 1.7, "along b": 1.8, "at 37° from a": 1.81}, "birefringence_at_long_wavelengths": 0.101, "birefringence_at_589_nm": 0.112, "abbe_number": 22, "onset_of_direct_absorption_at_1_per_μm_eV": 3.07, "onset_above_band_gap_eV": 0.1, "onset_of_direct_absorption_at_10_per_μm_eV": 5.97, "direct_absorption_at_589_nm_per_μm": 0, "efficiency_of_an_ideal_solar_cell_0.5_μm_thick_by_direct_absorption_percent": 3.9}, "structure": {"cell": {"a": 13.746, "b": 7.246, "c": 4.757, "beta": 93.03}, "sites": [["Ag", "2a", 0, 0, 0], ["Ag", "4f", 0.25, 0.25, 0.5], ["U", "2d", 0, 0.5, 0.5], ["Cl", "4i", 0.1751, 0, 0.2152], ["F", "4i", 0.3769, 0, 0.7358], ["F", "8j", 0.0639, 0.2916, 0.7489]], "relaxed_in": "r²SCAN+U (U = 1 eV on uranium)", "starting_structure": "a calculated one from the Alexandria database"}, "ground_state": {"method": "r²SCAN+U", "program": "dft", "energy_above_hull_meV_per_atom": 38, "magnetic_order": "ferromagnetic", "kind_of_order_is_decided_in_this_method": false}, "notes_on_the_results": {"notes": ["Every transition is moved up by 1.05 eV, which makes the least direct gap 2.96 eV, as in HSE06. That is also its band gap.", "The transition across r²SCAN+U's least direct gap, at Γ, is weak: its Kane energy 2|p|²/m is 0.05 eV, as a mean over polarisations. That is summed over the 3 transitions within about 0.03 eV of the lowest. The first transition at that point whose mean Kane energy is 1 eV or more lies 2.96 eV higher.", "Some polarisation reaches 1 per μm at 3.00 eV, and at 3.19 eV all of them do, a spread of 0.19 eV. The first polarisation lies along b and the last at 45° from c, 90° apart.", "Up to 10 eV, the mean ε₂, smoothed by 0.1 eV, has 6 peaks, of which the lowest in energy and the most prominent are 0.46 at 3.4 eV, 2.5 at 7.1 eV, 4.0 at 8.4 eV and 4.4 at 9.2 eV.", "Sunlight (AM1.5G) offers 2.1 mA/cm² above the band gap of 2.96 eV, of which a film 500 nm thick on a mirror, with no reflection at its front, absorbs 1.6. With only the radiative loss of a perfect absorber with that gap, a film's efficiency would be 3.9%.", "The remaining notes are on the crystal's structure and ground state.", "The magnetic order is undecided, since the lowest states are too close to rank with confidence."]}, "run_times": {"this_property": ["HSE06 single point with band energies, 2 runs (12 atoms, 36 k-points, bands at 6 k-points, spin-polarised): 1.7 to 2.5 min each on 16 vCPUs.", "PBEsol+U single point, 2 runs (12 atoms, 12 k-points, spin-polarised): 14 to 20 s each on 4 vCPUs (Intel Xeon).", "PBEsol+U search for the lowest filling of the orbitals (12 atoms, 12 k-points, spin-polarised, light settings): 2.2 min on 4 vCPUs (Intel Xeon).", "r²SCAN+U single point with independent-particle optics, 2 runs (12 atoms, 192 k-points, spin-polarised): 38 s (1 k-point for the optics, 32 empty bands) and 4.1 min (59 empty bands, k·p interpolation between the k-points) on 16 vCPUs.", "Together these used 2.6 vCPU-hours."]}}